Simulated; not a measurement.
{"formula": "La8RhIr3Au3", "space_group": "R-3m", "property": "electric field gradients and quadrupole couplings", "method": {"name": "r²SCAN", "program": "dft", "known_error": "These runs use's own PAW data, which differ from the ground state's."}, "notes": ["The gradients are for atoms at rest. Vzz is the tensor's principal value of largest size. A coupling is the size of eQVzz/h, for the isotope's tabulated quadrupole moment Q (Stone, IAEA, INDC(NDS)-0833, 2021). A site's number counts its element's sites in the structure's order.", "Spin–orbit coupling is left out, which can move the gradients at and beside Ir and Au. In our tests it moved some heavy elements' by next to nothing, and Bi's in Bi₂Se₃ by over half."], "caution": "Some of these results are doubtful; see the notes after them.", "structure": {"cell": {"a": 8.458, "c": 21.529}, "sites": [["La", "6c", 0, 0, 0.2607], ["La", "18h", 0.165, 0.835, 0.0719], ["Rh", "3a", 0, 0, 0], ["Ir", "9e", 0.5, 0, 0], ["Au", "9d", 0.5, 0, 0.5]], "relaxed_in": "r²SCAN", "starting_structure": "a calculated one from the Alexandria database"}, "values": {"sites": {"La1": {"Vzz_1e21_V_per_m2": 0.0}, "La2": {"Vzz_1e21_V_per_m2": 7.02, "asymmetry": 0.0, "isotope": "139La", "quadrupole_coupling_size_MHz": 35.0, "highest_NQR_line_MHz": 7.5}, "Rh": {"Vzz_1e21_V_per_m2": -2.2, "asymmetry": 0.0}, "Ir": {"Vzz_1e21_V_per_m2": -4.27, "asymmetry": 0.0, "isotope": "191Ir", "quadrupole_coupling_size_MHz": 84.2, "highest_NQR_line_MHz": 42.1}, "Au": {"Vzz_1e21_V_per_m2": -2.19, "asymmetry": 0.1, "Vzz_axis": "at 55° to its shortest bond (to La)", "isotope": "197Au", "quadrupole_coupling_size_MHz": 29.0, "highest_NQR_line_MHz": 14.5}}}, "ground_state": {"method": "r²SCAN", "program": "dft", "energy_above_hull_meV_per_atom": 34, "magnetic_order": "none"}, "notes_on_the_results": {"notes": ["At Au, a coarser mesh of k-points changes the gradient by 12%.", "Among the atoms of Au, Vzz lies along 3 different directions.", "By Löwdin's projections in the DFT code, Au's d orbitals hold 9.65 electrons, and dxy + dx²−y² − (dxz + dyz)/2 − dz² is −0.01, with z along the axis of Vzz. These counts move charge from anions to cations, so they compare only between sites with like neighbours, and to about 0.03 electron. A positive imbalance makes Vzz more positive, but uneven p orbitals, which aren't counted, often outweigh it.", "At La1, Vzz is under 0.005 in size, and is counted as zero.", "The gradient at Au is less sure than the known error says. Those of linear gold(I) were 11 to 38% too small, and those of square-planar gold(III) up to 1.9 mm/s off, most of all where the measured one is near zero.", "The gradient at Ir is less sure than the known error says.", "At La2, Rh and Ir, a coarser mesh of k-points may change the gradient by up to a quarter, or by 0.04 × 10²¹ V/m² where it is small."]}, "run_times": {"this_property": ["r²SCAN single point with electric field gradients (15 atoms, 432 k-points): 2.1 min on 4 vCPUs (Intel Xeon).", "r²SCAN single point with electric field gradients on a coarser k-mesh as a check (15 atoms, 6×6×6 k-mesh): 74 s on 4 vCPUs (Intel Xeon).", "r²SCAN single point (15 atoms, 6×6×6 k-mesh): 20 s on 16 vCPUs (AMD EPYC).", "Together these used 19 vCPU-minutes."]}}